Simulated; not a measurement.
{"formula": "Fr2AgNiF6", "space_group": "I4/mmm", "property": "band gap", "method": {"name": "HSE06, without phonons or spin–orbit coupling, but for the values that name the coupling", "program": "dft", "known_error": "In our tests on 44 magnetic insulators of 3d metals, HSE06 missed the measured gap, mostly an edge of absorption, by 0.7 eV on average, and was usually too wide."}, "notes": ["The least direct gap is taken within one spin.", "HSE06's band edges were sought on its k-mesh, at points where the ground state's bands lie at or near their edges, and where its own levels pointed to a narrower gap. So a place that symmetry doesn't fix is usually taken from those bands, and is only rough.", "That is with the moments along c, and is only an estimate, since a magnet's band edges may be other states in the two methods.", "Coordinates of k are in the reciprocal axes of the conventional cell.", "The remaining notes are on the crystal's structure and ground state.", "Nearly all the compounds of Fr from which the hull is built are copies of like elements' compounds, so a missing competing phase is likelier than usual.", "r²SCAN+U can choose the wrong magnetic order, or give one to a crystal that really has none."], "caution": "The crystal's structure or ground state is in some doubt; see the notes after the results.", "values": {"band_gap_eV": 1.77, "gap_type": "indirect", "valence_top_at": "Γ", "conduction_bottom_at": "zone-boundary point k = (0.5, 0, 0.5)", "least_direct_gap_eV": 1.89, "least_direct_gap_at": "near k = (0.44, 0, 0)", "band_gap_with_spin_orbit_eV": 1.76, "sizes_of_the_largest_moments_within_atomic_spheres_μB": {"Ni": 1.68, "Ag": 0.55}}, "structure": {"cell": {"a": 5.956, "c": 9.771}, "sites": [["Fr", "4d", 0, 0.5, 0.25], ["Ag", "2a", 0, 0, 0], ["Ni", "2b", 0, 0, 0.5], ["F", "4e", 0, 0, 0.3029], ["F", "8h", 0.2538, 0.2538, 0]], "relaxed_in": "r²SCAN+U (U = 2.4 eV on Ni)", "starting_structure": "a guess, made by putting other elements into a known structure and scaling its cell"}, "ground_state": {"method": "r²SCAN+U", "program": "dft", "energy_above_hull_meV_per_atom": 30, "band_gap_eV": 0.67, "band_gap_with_spin_orbit_eV": 0.66, "magnetic_order": "ferrimagnetic", "kind_of_order_is_decided_in_this_method": false}, "notes_on_the_results": {"notes": ["Both edges belong to the majority spin.", "The gap with spin–orbit coupling is HSE06's, less the 0.01 eV that the coupling takes from the gap in r²SCAN+U on this structure.", "The remaining notes are on the crystal's structure and ground state.", "The crystal's relaxation began in space group Fm-3m with 10 atoms in the primitive cell, and didn't keep that symmetry.", "The magnetic order is undecided, since the lowest states are too close to rank with confidence.", "The gap depends on the order: in r²SCAN+U and on the same k-points, another state, with opposed spins and no net moment, has a gap that is 0.22 eV wider."]}, "run_times": {"this_property": ["HSE06 single point with band energies (10 atoms, 75 k-points, bands at 6 k-points, spin-polarised): 66 s on 32 vCPUs (Intel Xeon)."]}}